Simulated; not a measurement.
{"formula": "TaCl4", "space_group": "Immm", "property": "relaxed structure and ground state", "method": {"name": "PBE", "program": "dft", "in_general": "The crystal is relaxed with density functional theory in a plane-wave PAW code, using PBE, a GGA functional, with spin. DFT starts from a learned potential's guess (PET-MAD or PET-OMat) where that lies near the starting structure, and from the starting structure too where the guess goes far. A few collinear magnetic orders are tried wherever a moment survives, and the relaxation keeps the starting symmetry unless such an order lowers it. All this is at 0 K, for perfectly ordered crystals, without zero-point energy, spin–orbit coupling, a Hubbard U or long-range dispersion forces."}, "caution": "Some of these results are doubtful; see the notes after them.", "structure": {"cell": {"a": 6.836, "b": 8.852, "c": 10.435}, "sites": [["Ta", "4e", 0.2192, 0, 0], ["Cl", "4i", 0, 0, 0.1845], ["Cl", "4j", 0.5, 0, 0.1595], ["Cl", "8n", 0.2443, 0.2606, 0]], "relaxed_in": "PBE", "starting_structure": "a measured one from the Crystallography Open Database", "before_relaxation": {"space_group": "C2/m", "cell": {"a": 11.898, "b": 6.775, "c": 8.145, "beta": 131.53}, "sites": [["Ta", "4g", 0, 0.2203, 0], ["Cl", "4i", 0.2129, 0, 0.1855], ["Cl", "4i", 0.3129, 0, 0.8363], ["Cl", "8j", 0.023, 0.2438, 0.3017]]}}, "values": {"volume_Å3_per_atom": 31.57, "density_g_per_cm3": 3.39, "formation_energy_eV_per_atom": -1.364, "band_gap_eV": 1.25, "least_direct_gap_eV": 1.27, "magnetic_order": "none"}, "measured": ["The calculation began from the structure of COD 8103875 (Zeitschrift für Kristallographie 211, 818, 1996)."], "notes_on_the_results": {"notes": ["Relaxed TaCl₄: space group Immm, 10 atoms in the primitive cell, 31.57 Å³ per atom, 3.39 g/cm³", "The crystal began in space group C2/m with 10 atoms in the primitive cell, and ended within 0.03 Å of this higher symmetry.", "Neighbours: Ta has 6 Cl (2 at 2.31, 2 at 2.44 and 2 at 2.54 Å) and 1 Ta at 3.00 Å [TaCl₆ octahedron, angles 82 to 104°]. Cl1 has 2 Ta at 2.44 Å (76° apart). Cl2 has 2 Ta at 2.54 Å (98° apart). Cl3 has 1 Ta at 2.31 Å.", "The strongest bonds, judged by their lengths, form chains, and the shortest contact between those is Cl–Cl at 4.24 Å.", "Formation energy: −1.364 eV per atom, from bcc Ta (space group Im-3m) and Cl₂ molecules.", "Magnetism: no moments. No lower state came from starting with parallel or opposed spins.", "Band gap (PBE): 1.25 eV, indirect, from a point near k = (0.33, 0, 0.67) to Γ. The least direct gap is 1.27 eV, at Γ. Here k is in the reciprocal axes of the conventional cell."], "on_the_method": {"caveats": ["Its layers, chains or molecules are all but unbound in this functional, so its volume probably depends on where the relaxation stopped."]}}, "run_times": {"this_calculation": ["PBE single point, 3 runs (10 atoms): from 4 s (24 k-points, light settings) to 9 s (45 k-points, spin-polarised) on 4 vCPUs (Intel Xeon), summing to 21 s.", "PBE relaxation, 2 runs (10 atoms): 6 s (36 k-points, 2 steps) and 21 s (45 k-points, 12 steps) on 4 vCPUs (Intel Xeon).", "PBE relaxation (10 atoms, 144 k-points, 2 steps): 13 s on 16 vCPUs (Intel Xeon).", "PBE single point with band energies, 2 runs (10 atoms, 36 k-points): 6 s (bands at 32 k-points) and 9 s (bands at 69 k-points) on 4 vCPUs (Intel Xeon).", "Together these used 7.7 vCPU-minutes."]}}